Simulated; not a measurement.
{"formula": "Pm2UO6", "space_group": "Immm", "property": "electric field gradients and quadrupole couplings", "method": {"name": "r²SCAN", "program": "our DFT code", "known_error": "In our tests on 74 crystals, 83 quadrupole couplings of various elements lay typically 10% from the measured ones, and within 25% four times in five, though small ones can be far off."}, "notes": ["The gradients are for atoms at rest. Vzz is the tensor's principal value of largest size. A coupling is the size of eQVzz/h, for the isotope's tabulated quadrupole moment Q (Stone, IAEA, INDC(NDS)-0833, 2021). A site's number counts its element's sites in the structure's order. The gradients are calculated with harder PAW data than usual, which can change the gradients at elements other than U by about a tenth.", "Spin–orbit coupling is left out, which can move the gradients at and beside U. In our tests it moved some heavy elements' by next to nothing, and Bi's in Bi₂Se₃ by over half.", "Any hyperfine field from the 4f moments of Pm is left out.", "The remaining notes are on the crystal's structure and ground state.", "Pm is calculated as trivalent, with its 4f electrons held in the core, so their moment and levels are left out. Its PAW file is pslibrary's, regenerated with an added f projector that was set by agreement with VASP.", "Where empty 5f levels set the gap, that in r²SCAN can be far narrower than a hybrid functional's, and we haven't tested it against measurement.", "With spin–orbit coupling a gap in r²SCAN is usually too narrow, so it needn't be nearer the real one than the gap without.", "The ground state's values with spin–orbit coupling are our DFT code's without it, plus the changes that VASP finds in r²SCAN, since our DFT code can't add it with our PAW files that hold 4f electrons in the core."], "caution": "Some of these results are doubtful; see the notes after them.", "values": {"sites": {"Pm": {"Vzz_1e21_V_per_m2": null}, "U": {"Vzz_1e21_V_per_m2": -13.3, "asymmetry": 0.64, "Vzz_axis": "along c"}, "O1": {"Vzz_1e21_V_per_m2": -3.21, "asymmetry": 0.91, "isotope": "17O", "quadrupole_coupling_size_MHz": 1.99, "highest_NQR_line_MHz": 0.533}, "O2": {"Vzz_1e21_V_per_m2": 2.74, "asymmetry": 0.06, "isotope": "17O", "quadrupole_coupling_size_MHz": 1.69, "highest_NQR_line_MHz": 0.508}}}, "structure": {"cell": {"a": 3.892, "b": 5.464, "c": 11.303}, "sites": [["Pm", "4i", 0, 0, 0.3348], ["U", "2a", 0, 0, 0], ["O", "4h", 0, 0.2745, 0.5], ["O", "8l", 0, 0.2364, 0.1523]], "relaxed_in": "r²SCAN", "starting_structure": "a calculated one from the Alexandria database"}, "ground_state": {"method": "r²SCAN", "program": "our DFT code", "energy_above_hull_meV_per_atom": 0, "magnetic_order_without_4f_moments": "none"}, "notes_on_the_results": {"notes": ["In 10²¹ V/m², Vzz comes out as +2.41 (asymmetry 0.95) at Pm. That isn't given as a value, since the 4f electrons are frozen as a round shell, which leaves out their own gradient.", "Where the asymmetry is near 1, Vzz's sign and axis say little.", "The remaining notes are on the crystal's structure and ground state.", "The ground state's band edges weren't searched for again with spin–orbit coupling, so its gap with that may be too wide."]}, "run_times": {"this_property": ["Our DFT code, r²SCAN single point with electric field gradients (9 atoms, 320 k-points, 800 eV cutoff): 37 s on 4 vCPUs (Intel Xeon)."]}}